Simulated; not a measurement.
{"fragment": "SiCl4", "formula": "SiCl4", "covered_by": "Ni*, 24 in the cell, or 22.9 a nm²", "face": "δ-Ni₂Si(100)", "about": "Part of a network of reactions for the thermal atomic layer deposition of Ni2Si on itself. The slab was cut from the crystal at rev-vdW-DF2's lattice (a = 5.016, b = 3.715, c = 7.040 Å), and is 6.9 Å thick, with its lowest 44% of atoms held and Ni outermost. In rev-vdW-DF2 it had the lowest surface energy, by only 1 to 3%, of 57 endings of 9 low-index faces that aren't polar, each in its smallest cell, at chemical potentials midway between those of the film's equilibria with its two neighbouring solids. In rev-vdW-DF2's tests of this slab with Cl, CO and an adatom, a finer k-mesh than the energies' moved an energy of adsorption by up to 0.007 eV (0.5%), a wider cell (where the site was the same) by 0.009 eV (0.7%), and more held layers by 0.07 eV (5.0%), where the percentages are of those energies' mean size. The film is taken to be this form of the crystal, though it may grow in another, or be amorphous.", "method": "Plane-wave PAW DFT in our DFT code. rev-vdW-DF2 made the structures and vibrations, from starts that learned potentials proposed, and r²SCAN+rVV10, optB88-vdW and RPBE are single points on those structures. optB88-vdW is close kin to rev-vdW-DF2, so their agreement shows little. RPBE has no dispersion, so it binds large fragments too weakly, to the slab and to each other. A star marks what is adsorbed. Energies are electronic, with no zero-point energy unless they say so. PET-MAD ran with D3 dispersion. The slab is Ni48Si24, with its lowest 32 atoms held, in a cell of 1.05 nm² by 27.5 Å, with a dipole correction. Its k-mesh is 2×2 shifted for structures and 3×3 for energies, which are extrapolated from a Gaussian smearing of 0.2 eV. Each energy had a search for lower electronic states. rev-vdW-DF2's also tested for a magnet, and the other methods have spin only where it found one. In a bond or a structure the slab's atoms are marked (s) and the layer's (l), and z is from the slab's highest atom under the layer alone. Atoms count as bonded within 1.22 times the sum of their covalent radii plus 0.1 Å, and hollows of different stacking aren't told apart. Wavenumbers are with the slab held still, so by the reduced mass the stretch of a bond to one of its atoms is too low, by up to about half where that atom is much the lighter. The layer is held still too, so the stretch of a heavy atom's bond to one of its light atoms can be several times too low. The layer serves as the surface. Its atoms stay near their places in the lowest arrangement found in which all touch the slab, and none of the slab's moves by over about 1.8 Å. Each energy is taken against that layer alone. Whatever the equation names is added to the whole layer. Whether such a layer would form, or last at a process's temperature, isn't tested here.", "the_layer_alone_in_rev-vdW-DF2": {"copies_by_their_bonds": {"Ni to 1 Ni": 8, "Ni to 3 Ni and 2 Si": 4, "Ni to 3 Ni": 4, "Ni to 1 Ni and 1 Si": 4, "Ni to 4 Ni and 1 Si": 4}, "contacts_of_bonding_length_between_copies": {"Ni–Ni": 72}}, "known_errors": ["Against 9 binding energies of H, O and small molecules on Ru, Rh and Ir, derived from measurements, the mean absolute error was 0.33 eV (29% of the mean size) in rev-vdW-DF2, 0.49 (43%) in r²SCAN+rVV10, 0.33 (29%) in optB88-vdW and 0.29 (25%) in RPBE. In rev-vdW-DF2, all of them were too strong. RPBE's error is mostly that of NH₃ and two alkanes, which it binds too weakly or not at all. In rev-vdW-DF2, 7 differences between them of over 0.2 eV (0.61 on average) were 25% off, and 100% had the right sign. So rev-vdW-DF2 missed our pass mark (0.2 eV and 25%, with differences under 50% off and 85% right in sign). Trends between faces are barely tested. No measured case had a halogen, a precursor or a large ligand, or was on Mo or a compound.", "That check is of clean faces. Among spectators only two values were checked, water's binding among O on Ru and CO's barrier to burning among O on Rh (with 0.44 of a layer, against the measured 0.5), and the mean absolute error was 0.18 eV (20% of the mean size) in rev-vdW-DF2, 0.33 (37%) in r²SCAN+rVV10, 0.18 (21%) in optB88-vdW and 0.27 (30%) in RPBE. These are too few for a pass.", "A lower arrangement may exist. A fragment that is no step's reactant has seldom had such a start.", "Of 161 random states and tops on covered faces, a search twice as long from another seed found one lower by over 0.1 eV for 29 (18%), by 1.12 eV at most, and only a higher one for 25. It found one for 1 of the 2 that had none.", "In 14 random cases with no spin in the narrower cells, VASP's r²SCAN+rVV10 gave the saddles' heights over their two ends within 0.008 eV of this program's on average (1.0% of their mean size), and 0.04 eV at worst."], "search": "The learned potential PET-MAD relaxed 112 starts, and then 96 changes to the lowest. The starts brought the free molecule down onto the layer, so a lower form may lie behind a barrier. Another learned potential relaxed the lowest again, with more starts. DFT relaxed 5 of the proposed structures.", "reaction": "SiCl4(g) → SiCl4*", "its_energy_eV": {"covered": {"rev-vdW-DF2": -0.91, "r²SCAN+rVV10": -1.08, "optB88-vdW": -0.99, "RPBE": 0.14, "range": "1.22 eV, 156% of their mean size (0.17 eV without RPBE)", "signs": "differ, but only by RPBE's"}, "clean": {"rev-vdW-DF2": -0.95, "r²SCAN+rVV10": -1.14, "optB88-vdW": -0.99, "RPBE": 0.09}}, "rise_from_the_clean_face_eV": {"rev-vdW-DF2": 0.03, "r²SCAN+rVV10": 0.06, "optB88-vdW": -0.01, "RPBE": 0.05, "range": "0.07 eV, of values near zero (0.07 eV without RPBE)", "signs": "too near zero to tell"}, "in_rev-vdW-DF2": {"bonded": "Cl to 1 Ni (×2)", "bonded_on_the_clean_face": "Cl to 1 Ni (×2)", "bonds_to_the_slab_Å": {"Cl1–Ni(l)": [2.31], "Cl5–Ni(l)": [2.31]}, "own_bonds_Å": {"Cl1–Si2": 2.08, "Si2–Cl3": 2.02, "Si2–Cl4": 2.04, "Si2–Cl5": 2.08}, "bader_charge_e": -0.03, "bader_charges_e": {"Cl1": -0.7, "Si2": 2.81, "Cl3": -0.72, "Cl4": -0.71, "Cl5": -0.7}, "work_function_eV": {"the_layer_alone": 4.95, "with_it": 4.26}, "moment_of_the_cell_μB": {"the_layer_alone": 10.81, "with_it": 10.1}, "wavenumbers_cm-1": "24 28 37 46 79 90 143 167 192 202 209 360 512 556 600", "structure_Å": "Cl1 0.00 0.00 4.68; Si2 -0.56 1.87 5.38; Cl3 0.77 3.27 4.80; Cl4 -0.68 1.75 7.41; Cl5 -2.46 2.34 4.68; Ni(l) 0.13 -0.06 2.38; Ni(l) -2.53 2.46 2.38"}, "doubts": ["Some of these results are doubtful; see the notes after them."], "notes_on_the_results": {"doubts": ["SiCl4* has a moment in r²SCAN+rVV10 that differs from rev-vdW-DF2's by over 2 μB, so that energy may include the slab's own magnetism.", "The layer alone has a moment in r²SCAN+rVV10 that differs from rev-vdW-DF2's by over 2 μB, so that energy may include the slab's own magnetism."]}, "run_times": ["a search for a fragment's layers with the learned potential PET-MAD (97 atoms): 2,556 s on 16 vCPUs (AMD EPYC).", "anneals by molecular dynamics, and relaxations with a learned potential, and not DFT (96 atoms): 114 s on one shared H100.", "relaxations with a learned potential, and not DFT, 2 runs (96 to 101 atoms): 1 to 13 s each on one shared H100.", "rev-vdW-DF2 relaxation of a slab in our DFT code, 9 runs (96 to 101 atoms): 242 to 621 s each on 16 vCPUs (AMD EPYC, Intel Xeon).", "rev-vdW-DF2 single point on a slab in our DFT code, with a search for lower electronic states, 3 runs (96 atoms): 281 to 377 s each on 16 vCPUs (AMD EPYC, Intel Xeon).", "a search for a fragment's poses with the learned potential PET-MAD (101 atoms): 746 s on 16 vCPUs (AMD EPYC).", "r²SCAN+rVV10 single point on a slab in our DFT code, with a search for lower electronic states (96 atoms): 3,176 s on 16 vCPUs (Intel Xeon).", "optB88-vdW single point on a slab in our DFT code, with a search for lower electronic states (96 atoms): 814 s on 16 vCPUs (Intel Xeon).", "RPBE single point on a slab in our DFT code, with a search for lower electronic states (96 atoms): 301 s on 16 vCPUs (Intel Xeon).", "rev-vdW-DF2 single point on a slab in our DFT code, with a search for lower electronic states (101 atoms): 419 s on 32 vCPUs (AMD EPYC).", "rev-vdW-DF2 force constants of an adsorbate by finite differences in our DFT code (101 atoms): 1,924 s on 16 vCPUs (Intel Xeon).", "r²SCAN+rVV10 single point on a slab in our DFT code, with a search for lower electronic states (101 atoms): 502 s on 32 vCPUs (AMD EPYC).", "optB88-vdW single point on a slab in our DFT code, with a search for lower electronic states (101 atoms): 431 s on 32 vCPUs (AMD EPYC).", "RPBE single point on a slab in our DFT code, with a search for lower electronic states (101 atoms): 619 s on 32 vCPUs (AMD EPYC)."]}